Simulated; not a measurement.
{"formula": "LaFeN2", "space_group": "P3_121", "property": "relaxed structure and formation energy", "method": {"name": "r²SCAN", "program": "dft", "known_error": "On compounds other than oxides and halides in our tests, it missed measured formation enthalpies by 0.06 eV per atom and volumes by 1.6% on average. Its competing phases and elements may have used any of our builds. Put on one zero, their energies agreed within 0.13 meV per atom in nine of ten, but about one magnetic run in fifty ended in another state."}, "notes": ["A learned potential took the relaxation's first steps, and DFT finished it. No distortion of lower symmetry was looked for, except any that an order of spins or orbitals brings, so the crystal may be unstable against one.", "The hull is built from a list of measured and predicted phases of these elements, in the same method. Most of those were relaxed by a learned potential and then loosely by DFT, which in a few left the potential's cell as it was.", "In our tests the cohesive energies of 22 transition metals missed by 0.4 eV per atom on average, and a compound carries its elements' errors in proportion.", "Our list of phases has no other structure of this formula, so none was compared.", "Its gap is called direct or indirect in the zone of the magnetic cell, which is twice as large as the crystal's primitive cell and folds its bands.", "r²SCAN can choose the wrong magnetic order, or give one to a crystal that really has none."], "caution": "Some of these results are doubtful; see the notes after them.", "values": {"formation_energy_eV_per_atom": -1.015, "energy_above_hull_meV_per_atom": 0, "cohesive_energy_eV_per_atom": 5.56, "band_gap_eV": 1.33, "gap_is_direct": false, "least_direct_gap_eV": 1.49, "density_g_per_cm3": 6.26, "volume_Å3_per_atom": 14.76, "magnetic_order": "antiferromagnetic", "kind_of_order_is_decided_in_this_method": true, "net_moment_μB_per_formula_unit": 0.0, "dimensions_of_bonding": 3, "is_polar": false, "nearest_neighbours_Å": {"Fe–N": 1.88, "La–N": 2.51}, "neighbours": {"La": "8 N (4 at 2.51 to 2.55 and 4 at 2.91 to 3.12 Å), 6 Fe (2 at 3.05, 2 at 3.25 and 2 at 3.39 Å) and 6 La (4 at 3.84 and 2 at 4.03 Å) [2 more Fe at 3.90 Å]", "Fe": "4 N (2 at 1.88 and 2 at 1.92 Å) and 6 La (2 at 3.05, 2 at 3.25 and 2 at 3.39 Å) [FeN₄ tetrahedron, angles 103 to 129°]", "N": "2 Fe at 1.88 and 1.92 Å (146° apart) and 4 La (2 at 2.51 to 2.55 and 2 at 2.91 to 3.12 Å)"}, "shortest_distances_of_other_pairs_Å": {"Fe–Fe": 3.63}, "lowest_mixture_of_other_formulas": [{"formula": "La2FeN3", "space_group": "C2/c", "share_of_atoms": 0.75, "formation_energy_eV_per_atom": -1.197, "structure_is_from": "Alexandria"}, {"formula": "FeN", "space_group": "F-43m", "share_of_atoms": 0.25, "formation_energy_eV_per_atom": -0.15, "structure_is_from": "the Materials Project"}], "energy_above_that_mixture_meV_per_atom": -80}, "structure": {"cell": {"a": 5.628, "c": 6.458}, "sites": [["La", "3a", 0.3489, 0, "1/3"], ["Fe", "3b", 0.4182, 0, "5/6"], ["N", "6c", 0.1202, 0.6908, 0.9534]], "relaxed_in": "r²SCAN", "before_relaxation": {"source": "a calculated one from the Alexandria database", "space_group": "P3_121", "cell": {"a": 5.54, "c": 6.384}, "sites": [["La", "3a", 0.3488, 0, "1/3"], ["Fe", "3b", 0.4183, 0, "5/6"], ["N", "6c", 0.1328, 0.6975, 0.9615]]}}, "notes_on_the_results": {"notes": ["Through its 8 N, La shares faces with 4 La and 2 Fe, edges with 2 La and 4 Fe, and corners with 8 La and 2 Fe. Through its 4 N, Fe shares faces with 2 La, edges with 4 La, and corners with 2 La and 4 Fe (Fe–N–Fe 146°).", "The formation energy is relative to double hcp La, ferromagnetic bcc Fe and N₂ molecules.", "The relaxed crystal is itself among the listed phases, one from Alexandria.", "Without a U, the gap in r²SCAN of a compound with moments on an open d shell can be several times too narrow."]}, "run_times": {"relaxation_and_ground_state": ["The learned potential PET-OMat, first guess at the structure, which DFT may not use (12 atoms): 14 s on 4 vCPUs (AMD EPYC).", "r²SCAN single point, 9 runs (12 atoms): from 9 s (243 k-points, light settings) to 32 s (243 k-points, spin-polarised, light settings) on 4 vCPUs (AMD EPYC), summing to 3.3 min.", "r²SCAN single point, 20 runs (spin-polarised): from 11 s (12 atoms, 180 k-points, light settings) to 37 s (24 atoms, 144 k-points, light settings) on 16 vCPUs (AMD EPYC), summing to 7.3 min.", "r²SCAN relaxation, 4 runs (spin-polarised): from 18 s (24 atoms, 36 k-points, 6 steps) to 68 s (24 atoms, 60 k-points, 8 steps) on 16 vCPUs (AMD EPYC), summing to 2.7 min.", "r²SCAN single point (12 atoms, 4×4×4 k-mesh, spin-polarised): 16 s on 4 vCPUs (AMD EPYC).", "r²SCAN single point (12 atoms, 486 k-points, spin-polarised): 18 s on 16 vCPUs (AMD EPYC).", "r²SCAN relaxation (12 atoms, 288 k-points, spin-polarised, 7 steps): 38 s on 16 vCPUs (AMD EPYC).", "r²SCAN single point with band energies, 3 runs (24 atoms, 144 k-points, spin-polarised): from 31 s (bands at 22 k-points) to 61 s (bands at 52 k-points) on 16 vCPUs (AMD EPYC), summing to 2.1 min.", "Together these used 3.7 vCPU-hours."]}}